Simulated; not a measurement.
{"formula": "MgC2O4", "space_group": "P2_1/c", "property": "spin–orbit splittings at the band edges", "method": {"name": "r²SCAN with spin–orbit coupling", "program": "dft", "known_error": "In our tests on 11 semiconductors with no atom heavier than tellurium, r²SCAN's split-off energies were typically 5% under the measured ones (in Carrier and Wei, arXiv:cond-mat/0403409), while its gaps are usually too narrow, and its spin splittings have had only one test against measurement (Sakano et al., arXiv:1205.3005)."}, "notes": ["The bands, and so the gap, were made self-consistent with spin–orbit coupling, with no atom moved.", "The crystal has an inversion, which with time reversal keeps every level twofold, so no band's spins are split.", "Coordinates of k are in the reciprocal axes of the conventional cell.", "The remaining notes are on the crystal's structure and ground state.", "The gap in r²SCAN is typically 20 to 30% too narrow, by our tests."], "structure": {"cell": {"a": 5.379, "b": 5.023, "c": 6.034, "beta": 119.96}, "sites": [["Mg", "2a", 0, 0, 0], ["C", "4e", 0.4555, 0.1217, 0.9104], ["O", "4e", 0.2009, 0.2058, 0.8196], ["O", "4e", 0.3573, 0.7178, 0.6304]], "relaxed_in": "r²SCAN", "starting_structure": "a calculated one from the Alexandria database"}, "values": {"r²SCAN_gap_without_the_coupling_eV": 4.01, "r²SCAN_gap_with_the_coupling_eV": 4.01, "valence_top_at": "zone-boundary point k = (0.5, 0, 0)", "conduction_bottom_at": "zone-boundary point k = (0.5, 0, 0)", "valence_spin_splitting_meV": 0, "valence_spin_splitting_coefficient_α_eV_Å": 0, "conduction_spin_splitting_meV": 0, "conduction_spin_splitting_coefficient_α_eV_Å": 0}, "ground_state": {"method": "r²SCAN", "program": "dft", "energy_above_hull_meV_per_atom": 95, "magnetic_order": "none"}, "notes_on_the_results": {"notes": ["Without the coupling, neither edge is a threefold level that lies clear of the other bands, so no split-off energy is given."]}, "run_times": {"this_property": ["r²SCAN+SOC single point with band energies (14 atoms, 72 k-points, with a search for the band edges over many further k-points): 8 s on 16 vCPUs (AMD EPYC)."]}}